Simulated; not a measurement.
{"formula": "Ta2CuZn", "space_group": "P4mm", "property": "plasma frequency and Fermi velocity", "method": {"name": "r²SCAN", "program": "The DFT code and BoltzTraP2 26.3.1", "known_error": "In our tests on 28 metals, its plasma frequencies missed the measured ones by 13% in the median and were mostly too high, most of all in the magnets Fe and FeSn, at 1.7 and 2.6 times the measured."}, "notes": ["BoltzTraP2 interpolated the bands from 315 irreducible k-points. The sums over the Fermi surface are at 300 K, without spin–orbit coupling. The plasma frequency is Drude's, unscreened. All electrons are taken to have one mean free path λ, which isn't calculated. Correlations that make electrons heavier are left out."], "structure": {"cell": {"a": 2.798, "c": 7.824}, "sites": [["Ta", "1a", 0, 0, 0], ["Ta", "1b", 0.5, 0.5, 0.2962], ["Cu", "1a", 0, 0, 0.5399], ["Zn", "1b", 0.5, 0.5, 0.7407]], "relaxed_in": "r²SCAN", "starting_structure": "a calculated one from the Alexandria database"}, "values": {"plasma_frequency_eV": 5.85, "rms_fermi_velocity_1e5_m_per_s": 5.71, "resistivity_times_mean_free_path_1e-16_ohm_m2": 8.95, "lowest_plasma_frequency_eV": 4.88, "highest_plasma_frequency_eV": 6.28, "resistivity_times_mean_free_path_along_best_axis_1e-16_ohm_m2": 7.42, "resistivity_times_mean_free_path_along_worst_axis_1e-16_ohm_m2": 15.2}, "ground_state": {"method": "r²SCAN", "program": "dft", "energy_above_hull_meV_per_atom": 65, "magnetic_order": "none"}, "notes_on_the_results": {"notes": ["The plasma frequency is 6.28 eV in the ab plane and 4.88 along c, with a root mean square of 5.85. On their own k-mesh, these sums have 0.61 states per eV and atom at the Fermi level.", "The resistivity times λ is 7.42 × 10⁻¹⁶ Ω m² in the ab plane and 15.2 along c, with a harmonic mean of 8.95."]}, "run_times": {"this_property": ["r²SCAN single point with band energies, 3 runs (4 atoms, 726 k-points): from 12 s (bands at 126 k-points) to 18 s (bands at 320 k-points) on 4 vCPUs (AMD EPYC), summing to 44 s.", "BoltzTraP2, band interpolation and Boltzmann transport, 2 runs (4 atoms, 4 bands): 10 s (126 irreducible k-points) and 10 s (315 irreducible k-points) on 4 vCPUs (AMD EPYC).", "Together these used 4.3 vCPU-minutes."]}}